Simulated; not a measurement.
{"formula": "DyNiSb", "space_group": "F-43m", "property": "the gap and the moments in a hybrid functional", "method": {"name": "a hybrid functional, starting from the crystal as relaxed in r²SCAN", "program": "dft", "settings": {"hybrid": "PBE0"}, "run_in": "PBE0", "as_run": ["The DFT code calculated the crystal as relaxed in r²SCAN, with no atom moved, in PBE0, which has 25% exact exchange at every range, with the rest of exchange and correlation from PBE."], "in_general": "Bands and any moments are made self-consistent in the hybrid from the ground state's magnetic order, with atoms held and without spin–orbit coupling. The less a crystal screens, the more exact exchange it needs. In our tests against 125 nonmagnetic solids' measured gaps, HSE06 was mostly nearer where PBE0 gave under 5 eV, which averaged 0.5 too wide. PBE0 was nearer above. Beyond 6.5 eV both fell short. The DFT code gives the levels and the moments, and our own scripts find the band edges among them.", "caveats": ["The 4f electrons of Dy are held in the core, so these bands lack their levels, some of which may really lie inside a gap.", "Our PAW files hold the 4f electrons of Dy in the core, as those of a trivalent ion, so its 4f moments and levels are left out unless a method treats that shell by name."]}, "notes": ["The DFT code calculated the crystal as relaxed in r²SCAN, with no atom moved, in PBE0, which has 25% exact exchange at every range, with the rest of exchange and correlation from PBE.", "The 4f electrons of Dy are held in the core, so these bands lack their levels, some of which may really lie inside a gap."], "values": {"band_gap_by_PBE0_in_eV": 1.04}, "structure": {"cell": {"a": 6.309}, "sites": [["Dy", "4a", 0, 0, 0], ["Ni", "4c", 0.25, 0.25, 0.25], ["Sb", "4b", 0.5, 0.5, 0.5]], "relaxed_in": "r²SCAN", "starting_structure": "a measured one from the Crystallography Open Database"}, "notes_on_the_results": {"notes": ["Band gap (PBE0): 1.04 eV, indirect, from Γ to X. The least direct gap is 2.10 eV, at a point near k = (0.17, 0.06, 0). r²SCAN's own gap is 0.42 eV, and its least direct gap is 1.33 eV. Here k is in the reciprocal axes of the conventional cell."]}, "run_times": {"this_calculation": ["PBE0 single point (3 atoms, 6×6×6 k-mesh): 13 s on 16 vCPUs (Intel Xeon).", "PBE0 single point with band energies (3 atoms, 6×6×6 k-mesh, bands at 1 k-point): 24 s on 16 vCPUs (Intel Xeon).", "Together these used 9.9 vCPU-minutes."]}}